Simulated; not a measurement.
{"formula": "La8FeRh2", "space_group": "C2/m", "property": "magnetic ground state among collinear orders", "method": {"name": "r²SCAN", "program": "dft", "known_error": "On metals of V to Ni other than oxides and halides in our tests, it told rightly whether a magnet has a net moment or is an antiferromagnet in 82 of 96, made strong magnets' net moments 14% too large on average, and gave moments to 13 of 22 that have no magnetic order. Its competing phases and elements may have used any of our builds. Put on one zero, their energies agreed within 0.13 meV per atom in nine of ten, but about one magnetic run in fifty ended in another state."}, "notes": ["The moments are spins alone, and a site's is that within a sphere whose radius is about 0.4 of its atom's shortest bond.", "A label such as La1 counts that element's sites, in the structure's order.", "r²SCAN puts the magnetic metals Cr, Fe and Co too low in energy beside many of their compounds, so one that has been made can seem unstable, most of all where that element is among its competing phases.", "Plain r²SCAN's moments in the antiferromagnetic metals that we tested were about right where the measured ones are large, but 1 to 2 μB too high where those are about 2 μB or less. Plain r²SCAN also gives moments, small or large, to many metals that have no magnetic order."], "caution": "Some of these results are doubtful; see the notes after them.", "structure": {"cell": {"a": 13.38, "b": 7.27, "c": 7.416, "beta": 91.52}, "sites": [["La", "4i", 0.203, 0, 0.8891], ["La", "4i", 0.2919, 0, 0.4043], ["La", "8j", 0.0366, 0.2463, 0.2495], ["Fe", "2a", 0, 0, 0], ["Rh", "4i", 0.1167, 0, 0.553]], "relaxed_in": "r²SCAN", "starting_structure": "a calculated one from the Alexandria database"}, "values": {"magnetic_order": "antiferromagnetic", "kind_of_order_is_decided_in_this_method": true, "net_moment_μB_per_formula_unit": 0.0, "site_moments_μB": {"La1": [0.09, -0.09], "Fe": [0.13, -0.13], "Rh": [0.04, -0.04]}, "list_of_orders": [{"order": "the ground state's order (spins opposed in none of the Fe–Fe pairs at 7.25 Å, all at 7.43 Å and none at 7.58 Å)", "energy_meV_per_magnetic_atom": -35}, {"order": "spins opposed in none of the Fe–Fe pairs at 7.25 Å, none at 7.43 Å and all at 7.58 Å (0.3 μB on Fe)", "energy_meV_per_magnetic_atom": -28}, {"order": "spins opposed in all of the Fe–Fe pairs at 7.25 Å, all at 7.43 Å and half at 7.58 Å", "energy_meV_per_magnetic_atom": -9.7}, {"order": "spins opposed in all of the Fe–Fe pairs at 7.25 Å, none at 7.43 Å and half at 7.58 Å", "energy_meV_per_magnetic_atom": -4.7}, {"order": "parallel spins (0.5 μB on Fe)", "energy_meV_per_magnetic_atom": 0}]}, "ground_state": {"method": "r²SCAN", "program": "dft", "energy_above_hull_meV_per_atom": 142}, "notes_on_the_results": {"notes": ["By their coarse meshes of k-points, the list's energies can be several meV off.", "Spins are parallel out to 5.72 Å, and opposed in all of the La1–La1 pairs at 6.96 Å and in all of the Fe–La1 pairs at 7.06 Å.", "This is the lowest state found from 11 collinear starts. The list's distances and energies, per magnetic atom, are from rougher runs with fewer k-points, on the structure relaxed from parallel spins. With the two compared states relaxed and with the full k-points, this state lies 22 meV per magnetic atom below parallel spins. Most of the moment lies outside the spheres of the atoms that count as magnetic, so these energies aren't couplings between those atoms' spins. The list leaves out the state without moments, which lies at +1.8. The atoms that count as magnetic here are 1/4 of the La and all of the Fe."]}}